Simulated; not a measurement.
{"formula": "SrAg2Zn4", "space_group": "I4/mmm", "property": "relaxed structure and formation energy", "method": {"name": "r²SCAN", "program": "dft", "known_error": "On alloys and other crystals with few anions or none in our tests, it missed measured formation enthalpies by 0.05 eV per atom and volumes by 1.5% on average. Its competing phases and elements may have used any of our builds. Put on one zero, their energies agreed within 0.13 meV per atom in nine of ten, but about one magnetic run in fifty ended in another state."}, "notes": ["A learned potential took the relaxation's first steps, and DFT finished it. No distortion of lower symmetry was looked for, except any that an order of spins or orbitals brings, so the crystal may be unstable against one.", "The hull is built from a list of measured and predicted phases of these elements, in the same method. Most of those were relaxed by a learned potential and then loosely by DFT, which in a few left the potential's cell as it was.", "In our tests the cohesive energies of 22 transition metals missed by 0.4 eV per atom on average, and a compound carries its elements' errors in proportion.", "The states at the Fermi level are averaged over about 0.1 eV.", "The formation energy is relative to fcc Sr (ferromagnetic in r²SCAN, unlike the real metal; the moments lower that metal by about 8 meV per Sr atom), fcc Ag and hcp Zn.", "Our list of phases has no other structure of this formula, so none was compared."], "values": {"formation_energy_eV_per_atom": -0.161, "energy_above_hull_meV_per_atom": 67, "cohesive_energy_eV_per_atom": 2.08, "band_gap_eV": 0.0, "states_at_fermi_level_per_eV_per_atom": 0.3, "unenhanced_sommerfeld_coefficient_mJ_per_K2_per_mol_of_atoms": 0.7, "density_g_per_cm3": 7.34, "volume_Å3_per_atom": 18.25, "magnetic_order": "none", "dimensions_of_bonding": 3, "is_polar": false, "nearest_neighbours_Å": {"Zn–Zn": 2.54, "Ag–Ag": 2.72, "Sr–Zn": 3.05}, "neighbours": {"Sr": "12 Zn (4 at 3.05 and 8 at 3.26 Å)", "Ag": "2 Ag at 2.72 Å and 8 Zn at 2.85 Å", "Zn": "4 Zn (2 at 2.54 and 2 at 2.99 Å), 4 Ag at 2.85 Å and 3 Sr (1 at 3.05 and 2 at 3.26 Å)"}, "shortest_distances_of_other_pairs_Å": {"Sr–Ag": 3.69}, "lowest_mixture_of_other_formulas": [{"formula": "Sr4Zn51", "space_group": "R-3", "share_of_atoms": 0.499, "formation_energy_eV_per_atom": -0.219, "structure_is_from": "the Materials Project"}, {"formula": "Sr2Ag6Zn3", "space_group": "R-3c", "share_of_atoms": 0.399, "formation_energy_eV_per_atom": -0.226, "structure_is_by_analogy": true}, {"formula": "SrAg2", "space_group": "Imma", "share_of_atoms": 0.102, "formation_energy_eV_per_atom": -0.287, "structure_is_from": "the Materials Project"}], "energy_above_that_mixture_meV_per_atom": 67}, "structure": {"cell": {"a": 6.859, "c": 5.432}, "sites": [["Sr", "2a", 0, 0, 0], ["Ag", "4d", 0, 0.5, 0.25], ["Zn", "8h", 0.3145, 0.3145, 0]], "relaxed_in": "r²SCAN", "before_relaxation": {"source": "a calculated one from the Alexandria database", "space_group": "I4/mmm", "cell": {"a": 6.935, "c": 5.518}, "sites": [["Sr", "2a", 0, 0, 0], ["Ag", "4d", 0, 0.5, 0.25], ["Zn", "8h", 0.3138, 0.3138, 0]]}}, "notes_on_the_results": {"notes": ["No lower state came from starting with parallel spins.", "Its electrons could fill whole bands, but these overlap the next by at least 1.87 eV."]}, "run_times": {"relaxation_and_ground_state": ["The learned potential PET-MAD, first guess at the structure, which DFT may not use (7 atoms): 19 s on 4 vCPUs (AMD EPYC).", "r²SCAN single point, 5 runs (7 atoms): from 6 s (256 k-points, light settings) to 11 s (9×9×9 k-mesh) on 4 vCPUs (AMD EPYC), summing to 40 s.", "r²SCAN relaxation (7 atoms, 7×7×7 k-mesh, 5 steps): 11 s on 4 vCPUs (AMD EPYC).", "r²SCAN relaxation (7 atoms, 9×9×9 k-mesh, 4 steps): 6 s on 16 vCPUs (AMD EPYC).", "r²SCAN single point with band energies (7 atoms, 7×7×7 k-mesh, bands at 163 k-points): 11 s on 4 vCPUs (AMD EPYC).", "Together these used 7.0 vCPU-minutes."]}}